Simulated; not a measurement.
{"formula": "Rb", "space_group": "Im-3m", "property": "a first look at the mean thermal expansion and, from orthorhombic up, each axis's", "method": {"name": "quasi-harmonic phonons in a learned potential, starting from the crystal as relaxed in r²SCAN", "program": "the learned potential PET-MAD", "settings": {"potential": "PET-MAD"}, "run_in": "PET-MAD", "in_general": "The potential, not DFT, relaxes the crystal, whose phonons are calculated with it pulled and pushed. Grüneisen's relation gives the expansion, at the volume of 0 K. A potential's phonons can change erratically with strain. Which axis expands most is often wrong. The potential gives the forces and stresses. Our own scripts relax the crystal and take its compliance and force constants by finite differences, phonopy interpolates those, and the scripts sum over the modes."}, "structure": {"cell": {"a": 5.747}, "sites": [["Rb", "2a", 0, 0, 0]], "relaxed_in": "r²SCAN", "starting_structure": "a measured one from the Crystallography Open Database"}, "values": {"mean_linear_thermal_expansion_at_300_K_by_a_learned_potential_in_10⁻⁶/K": null, "mean_linear_thermal_expansion_from_300_to_1000_K_by_a_learned_potential_in_10⁻⁶/K": null, "mean_Grüneisen_parameter_at_300_K_by_a_learned_potential": null, "thermal_pressure_coefficient_at_300_K_by_a_learned_potential_in_MPa/K": null, "Reuss_bulk_modulus_at_300_K_by_a_learned_potential_in_GPa": null, "heat_capacity_at_constant_pressure_at_300_K_by_a_learned_potential_in_J/(K·mol_of_atoms)": null, "thermal_expansion_along_a_at_300_K_by_a_learned_potential_in_10⁻⁶/K": null, "thermal_expansion_along_b_at_300_K_by_a_learned_potential_in_10⁻⁶/K": null, "thermal_expansion_along_c_at_300_K_by_a_learned_potential_in_10⁻⁶/K": null}, "notes_on_the_results": {"notes": ["Thermal expansion, quasi-harmonic to first order, in the learned potential PET-MAD, which learned r²SCAN. The potential itself relaxed the crystal, to 94.90 Å³ per atom, and every value here is for that structure, which DFT didn't relax. The expansion isn't settled, since some modes change so steeply with strain that the approximation fails by 300 K, as it does near a soft mode or in a very anharmonic crystal. Taken at face value it gives a mean linear coefficient of 14.0 × 10⁻⁶/K. The numbers that follow may be far off, and aren't counted as results. The phonons are on a dense mesh, with the crystal pulled and pushed a little. It leaves out electrons, spins, defects, melting and other changes of phase, and any anharmonicity beyond the modes' shift with strain.", "At 300 K the mean linear coefficient is 14.0 × 10⁻⁶/K. The mean coefficient is 13.1 at 100 K, 13.9 at 200 K, 14.1 at 400 K, 14.1 at 500 K, 14.1 at 700 K and 14.1 at 1000 K, and averages 14.1 from 300 to 1000 K. The modes and the stiffness are kept as at 0 K, so a real crystal's coefficient usually rises further when hot.", "At 300 K the coefficient is the mean Grüneisen parameter, 0.24, times the heat capacity, 0.44 J/(K cm³), over three times the bulk modulus, 2.6 GPa by Reuss's bound, all at the volume that zero-point motion gives at 0 K. The first two multiply to the thermal pressure coefficient, by which the pressure rises at fixed volume: 0.11 MPa/K.", "The lowest third of the modes, at 16 cm⁻¹ on average, have a Grüneisen parameter of −1.61, and add −30.8 × 10⁻⁶/K to the mean coefficient. For the middle third (30 cm⁻¹) those are 1.08 and 20.5, and for the highest (42 cm⁻¹) 1.27 and 24.3.", "Modes with a negative Grüneisen parameter, which stiffen as the crystal swells, take 35.7 × 10⁻⁶/K from the mean coefficient, which is 72% of what the rest adds. They lie at 9 cm⁻¹ on average.", "Zero-point motion changes the static crystal's volume by +0.31%, and warming to 300 K by a further +0.98%. That takes the bulk modulus from the static crystal's 2.6 GPa to 2.5. The heat capacity at 300 K is 24.9 J/(K·mol of atoms) at constant volume, and 25.0 at constant pressure."]}, "run_times": {"this_calculation": ["The learned potential PET-MAD, relaxation (1 atom): 15 s on 4 vCPUs (Intel Xeon).", "The learned potential PET-MAD, relaxation, and quasi-harmonic phonons in supercells (1-atom unit cell): 18 s on 4 vCPUs (Intel Xeon).", "Together these used 2.2 vCPU-minutes."]}}